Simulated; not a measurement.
{"material": "amorphous SiO₂/largely crystalline HfO₂ with an oxide layer of 75% Nb and 25% Ga", "family": "dipole layers between amorphous silica and largely crystalline hafnia", "design": {"dopant": "Ga", "codopant": "Nb", "share": 75}, "added_cations_1e14_per_cm2": {"Ga": 1.81, "Nb": 5.44}, "method": "Learned potentials made this structure. NEP89 quenched the two films, and PET-MAD relaxed them, and then, with every mass set to 25 u, melted the middle of the stack at 5000 K, held it at 3200 K for 4.5 ps, cooled it to 1400 K in 9 ps and then to 100 K, and relaxed it. r²SCAN at 500 eV (PAW, Γ point, dipole correction) then relaxed it for up to 12 steps, towards 0.12 eV/Å. Atoms tagged 0 stayed where the potentials put them, and those tagged 2 moved as one body. The undoped stacks' and crystalline oxides' values were calculated beforehand in the DFT code, with the same PAW files. A threshold shift is the vacuum step of a blank, which is the same stack with a layer of HfO₂, less this stack's.", "check_against_measurements": "This method missed its check: for six elements, differences between mean shifts were 0.32 V off, where 0.25 was allowed and predicting no change gives 0.44. That supports a large change's direction, and not its size. The other quantities are unchecked. No measured shift was compared for Ga. No measured shift was compared for Nb.", "limits": "There is no silicon channel, gate metal or fixed charge, and the layer was put at the interface by hand. The potentials have no explicit long-range electrostatics. PET-MAD's energies favour large dipoles more than r²SCAN's do, so it probably exaggerates differences between layers. The slab's free faces can set its gap. The melt's height is fixed by an assumed volume for each oxide, which the added thickness mostly repeats.", "note": "This is one small glass. Its step scatters from glass to glass by 0.6 to 1.2 V, depending on the layer, so only the mean of many is a prediction. A state's shares are as the DFT code divides it among the atoms, and another division would give other shares.", "zero_of_the_shifts": "The blank only adds HfO₂ to HfO₂, which should shift nothing, yet its vacuum step lies 0.26 ± 0.05 V from that of the stack with no layer, for an unknown cause. So the zero of these shifts is unsure by about that much, and those from the blank were mostly more negative than the measured ones. This layer's mean shift is negative from the blank and positive from the stack with no layer, so the calculation doesn't show which way it moves a threshold.", "threshold_shift_of_all_cells_V": {"mean": -0.053, "standard_error": 0.064, "cells": 125, "mean_from_the_stack_with_no_layer": 0.201}, "r2SCAN": {"vacuum_step_hafnia_less_silica_eV": -2.001, "slab_gap_eV": 3.623, "highest_filled_state_shares": {"O": 0.95, "Si": 0.02, "Hf": 0.0, "Nb": 0.01, "Ga": 0.01}, "lowest_empty_state_shares": {"O": 0.32, "Si": 0.01, "Hf": 0.03, "Nb": 0.64, "Ga": 0.0}, "threshold_shift_V": 0.735, "largest_force_left_eV_per_angstrom": 0.091, "dopants": {"Ga": {"effective_coordination_number": 4.0, "oxygen_bond_angstrom": 1.861, "share_of_its_oxygens_on_Si": 0.38, "share_of_its_oxygens_on_Hf": 0.5}, "Nb": {"effective_coordination_number": 4.72, "oxygen_bond_angstrom": 1.918, "share_of_its_oxygens_on_Si": 0.2, "share_of_its_oxygens_on_Hf": 0.56}}, "Si_O_Si_bridges": 44, "oxygens_on_one_Si": 8, "O_O_bonds": 0}, "structure_from_the_learned_potentials": {"cell_angstrom": [10.5, 10.5, 30.0], "elements": "O O Si O O O O O O Si Si O Si Si Si O O O Si O O O Si O O O Si Si O O Si O O O Si O Si O O Si O O O O O Si O Si O Si Si O O Si Si Si O O O O O Si O O O O Si Si O O O O Hf O O Hf Hf O O Hf O O O Hf O O O O O O O O O Hf O O O Hf Hf O O Hf O Hf O O Hf O Hf O Hf O O O Hf O Hf Hf O O O O O Hf Hf O Hf Hf Hf Hf O O O O O O Hf O O O O Hf O O Nb Nb Ga O O O O O O Nb O O Ga O Nb O O Nb O O O O O O Nb O", "tags": "01111011100000101111101111100001011011100010001001100011011011101101010121122121111122211211222211222111122221212111122222112112111111221122222211111111111111111111111111", "positions_angstrom": [[4.499, 5.243, 8.315], [1.989, 2.737, 10.0], [2.756, 1.013, 13.173], [7.256, 10.13, 18.874], [0.056, 3.13, 14.481], [5.368, 9.921, 8.145], [6.216, 5.719, 12.849], [9.681, 0.689, 9.781], [7.938, 6.747, 11.151], [0.792, 3.009, 8.966], [7.914, 2.068, 6.691], [8.447, 5.785, 8.825], [2.76, 0.124, 5.951], [0.438, 2.083, 6.181], [9.042, 6.786, 9.965], [2.792, 8.955, 5.538], [1.751, 4.817, 11.776], [9.223, 8.35, 9.459], [1.582, 6.257, 10.981], [0.028, 6.354, 10.494], [0.582, 9.476, 10.937], [0.823, 3.657, 5.796], [6.392, 6.789, 11.656], [6.111, 0.806, 10.154], [8.252, 9.87, 11.317], [7.97, 1.992, 11.384], [10.456, 1.677, 13.73], [3.788, 9.513, 8.339], [1.086, 4.467, 8.247], [6.609, 2.054, 5.686], [2.963, 7.455, 6.369], [5.375, 6.433, 10.443], [4.731, 3.863, 6.061], [2.902, 2.414, 12.38], [4.181, 5.525, 9.847], [4.02, 1.155, 5.533], [2.662, 3.532, 11.257], [2.084, 7.634, 11.716], [5.974, 8.24, 12.188], [8.201, 5.135, 7.368], [9.337, 1.757, 5.938], [6.716, 5.608, 6.799], [10.432, 1.918, 12.114], [8.079, 3.522, 7.396], [2.84, 0.066, 7.57], [6.01, 0.874, 8.561], [4.069, 4.164, 10.741], [5.057, 2.26, 6.219], [9.622, 5.495, 6.598], [9.481, 1.963, 10.805], [7.131, 0.59, 11.412], [3.342, 8.028, 7.846], [1.396, 0.926, 5.491], [5.08, 5.308, 6.786], [2.179, 9.179, 11.15], [5.664, 5.151, 14.238], [7.493, 1.018, 7.882], [2.786, 10.188, 12.259], [1.375, 0.942, 14.021], [1.676, 6.366, 6.385], [2.693, 6.167, 9.803], [6.143, 9.281, 13.425], [9.926, 3.18, 9.842], [4.261, 6.503, 5.988], [3.182, 9.446, 9.88], [4.401, 5.89, 14.907], [0.707, 5.04, 6.735], [9.577, 9.67, 10.357], [0.707, 1.94, 7.763], [6.882, 5.251, 15.375], [5.08, 1.998, 7.832], [6.238, 0.263, 12.704], [9.059, 4.74, 22.97], [5.567, 10.248, 20.906], [6.381, 1.585, 15.733], [3.808, 2.153, 24.076], [7.308, 2.154, 24.078], [7.206, 4.817, 18.752], [5.557, 6.102, 24.451], [2.149, 9.118, 18.796], [2.049, 0.101, 20.733], [5.652, 4.992, 20.849], [8.663, 2.441, 17.331], [9.021, 9.067, 18.948], [0.304, 8.876, 22.694], [9.06, 3.298, 24.5], [3.807, 8.875, 22.691], [4.971, 3.838, 16.987], [5.372, 3.558, 14.092], [3.812, 6.154, 22.492], [9.165, 5.276, 17.19], [3.64, 7.673, 18.681], [7.302, 8.874, 22.693], [9.052, 9.988, 22.977], [7.306, 6.156, 22.492], [9.053, 0.854, 24.45], [2.129, 5.095, 20.802], [0.299, 6.461, 20.453], [5.555, 9.992, 22.98], [7.312, 3.625, 22.684], [2.057, 3.295, 24.493], [0.126, 1.06, 20.394], [6.388, 1.917, 18.561], [5.395, 3.641, 19.246], [9.05, 5.002, 20.738], [0.308, 6.156, 22.491], [5.56, 4.742, 22.969], [5.556, 0.857, 24.456], [0.304, 7.399, 24.08], [8.988, 10.246, 20.8], [3.806, 7.4, 24.08], [3.912, 10.09, 18.96], [9.052, 8.544, 24.504], [5.575, 9.631, 16.855], [9.46, 3.764, 18.757], [5.613, 7.482, 20.38], [7.348, 6.26, 20.336], [0.306, 2.152, 24.074], [2.055, 6.1, 24.446], [3.81, 3.624, 22.682], [2.056, 0.853, 24.447], [0.304, 0.905, 22.491], [1.882, 7.736, 20.373], [7.149, 1.043, 20.4], [7.302, 7.399, 24.081], [9.14, 7.607, 20.412], [2.118, 4.099, 18.839], [2.055, 9.987, 22.975], [5.515, 8.525, 18.565], [3.766, 6.515, 20.387], [7.5, 7.522, 18.58], [0.411, 5.262, 18.927], [8.808, 2.207, 20.033], [5.548, 6.748, 17.309], [3.814, 0.905, 22.493], [2.056, 8.543, 24.503], [3.958, 0.966, 20.408], [0.612, 5.833, 15.223], [7.303, 0.905, 22.494], [0.308, 3.625, 22.68], [5.553, 8.546, 24.509], [2.06, 4.739, 22.969], [9.056, 6.102, 24.449], [5.558, 3.3, 24.495], [4.041, 10.035, 15.87], [7.45, 1.092, 17.15], [4.146, 5.652, 16.719], [0.178, 7.842, 18.033], [5.576, 2.327, 20.809], [0.706, 2.804, 19.706], [2.834, 3.354, 15.171], [3.965, 5.125, 18.97], [9.244, 0.808, 14.269], [1.211, 4.057, 15.675], [0.727, 3.317, 17.307], [2.405, 5.19, 17.039], [8.932, 9.693, 15.015], [0.274, 10.222, 18.887], [7.401, 6.021, 16.976], [2.607, 9.195, 16.709], [7.47, 8.991, 14.257], [10.253, 7.12, 16.303], [3.877, 1.244, 16.728], [4.806, 9.126, 14.351], [3.925, 0.993, 14.301], [8.379, 7.4, 16.146], [3.506, 2.617, 19.296], [8.648, 10.07, 16.86], [4.632, 2.589, 15.574], [10.413, 8.559, 15.198]]}, "structure_after_r2SCAN": {"cell_angstrom": [10.5, 10.5, 30.0], "elements": "O O Si O O O O O O Si Si O Si Si Si O O O Si O O O Si O O O Si Si O O Si O O O Si O Si O O Si O O O O O Si O Si O Si Si O O Si Si Si O O O O O Si O O O O Si Si O O O O Hf O O Hf Hf O O Hf O O O Hf O O O O O O O O O Hf O O O Hf Hf O O Hf O Hf O O Hf O Hf O Hf O O O Hf O Hf Hf O O O O O Hf Hf O Hf Hf Hf Hf O O O O O O Hf O O O O Hf O O Nb Nb Ga O O O O O O Nb O O Ga O Nb O O Nb O O O O O O Nb O", "tags": "01111011100000101111101111100001011011100010001001100011011011101101010121122121111122211211222211222111122221212111122222112112111111221122222211111111111111111111111111", "positions_angstrom": [[4.499, 5.243, 8.315], [1.994, 2.73, 9.996], [2.791, 1.009, 13.166], [7.356, 10.148, 18.87], [0.12, 3.139, 14.51], [5.368, 9.921, 8.145], [6.261, 5.728, 12.86], [9.726, 0.685, 9.805], [7.973, 6.734, 11.158], [0.792, 3.009, 8.966], [7.914, 2.068, 6.691], [8.447, 5.785, 8.825], [2.76, 0.124, 5.951], [0.438, 2.083, 6.181], [9.068, 6.774, 9.965], [2.792, 8.955, 5.538], [1.784, 4.804, 11.776], [9.261, 8.341, 9.478], [1.605, 6.247, 10.986], [0.052, 6.335, 10.497], [0.591, 9.472, 11.0], [0.823, 3.657, 5.796], [6.427, 6.781, 11.65], [6.113, 0.811, 10.156], [8.263, 9.879, 11.311], [7.987, 1.994, 11.376], [10.494, 1.694, 13.744], [3.788, 9.513, 8.339], [1.086, 4.467, 8.247], [6.609, 2.054, 5.686], [2.963, 7.455, 6.369], [5.396, 6.419, 10.456], [4.731, 3.863, 6.061], [2.939, 2.404, 12.368], [4.204, 5.518, 9.849], [4.02, 1.155, 5.533], [2.685, 3.522, 11.242], [2.104, 7.622, 11.728], [6.024, 8.243, 12.169], [8.201, 5.135, 7.368], [9.337, 1.757, 5.938], [6.716, 5.608, 6.799], [10.443, 1.942, 12.134], [8.079, 3.522, 7.396], [2.84, 0.066, 7.57], [6.01, 0.874, 8.561], [4.094, 4.148, 10.73], [5.057, 2.26, 6.219], [9.622, 5.495, 6.598], [9.504, 1.964, 10.816], [7.144, 0.599, 11.401], [3.342, 8.028, 7.846], [1.396, 0.926, 5.491], [5.08, 5.308, 6.786], [2.195, 9.169, 11.165], [5.736, 5.15, 14.251], [7.493, 1.018, 7.882], [2.823, 10.17, 12.276], [1.412, 0.95, 14.014], [1.676, 6.366, 6.385], [2.718, 6.163, 9.813], [6.196, 9.281, 13.402], [9.934, 3.182, 9.848], [4.261, 6.503, 5.988], [3.175, 9.442, 9.882], [4.474, 5.878, 14.927], [0.707, 5.04, 6.735], [9.604, 9.664, 10.376], [0.707, 1.94, 7.763], [6.966, 5.236, 15.375], [5.08, 1.998, 7.832], [6.266, 0.269, 12.704], [9.166, 4.83, 22.977], [5.677, 10.307, 20.918], [6.44, 1.577, 15.739], [3.915, 2.243, 24.083], [7.415, 2.244, 24.085], [7.319, 4.835, 18.752], [5.664, 6.192, 24.458], [2.26, 9.136, 18.764], [2.154, 0.167, 20.765], [5.759, 5.051, 20.85], [8.738, 2.455, 17.329], [9.136, 9.103, 18.923], [0.411, 8.966, 22.701], [9.168, 3.388, 24.507], [3.914, 8.966, 22.698], [5.034, 3.822, 16.99], [5.446, 3.556, 14.099], [3.919, 6.244, 22.499], [9.28, 5.305, 17.169], [3.75, 7.687, 18.652], [7.409, 8.964, 22.7], [9.159, 10.078, 22.984], [7.413, 6.246, 22.499], [9.16, 0.944, 24.457], [2.23, 5.15, 20.816], [0.4, 6.502, 20.453], [5.662, 10.082, 22.987], [7.419, 3.715, 22.691], [2.164, 3.385, 24.5], [0.236, 1.091, 20.4], [6.47, 1.92, 18.565], [5.497, 3.673, 19.25], [9.154, 5.065, 20.76], [0.415, 6.246, 22.498], [5.667, 4.832, 22.976], [5.664, 0.947, 24.464], [0.412, 7.489, 24.087], [9.094, 10.297, 20.799], [3.913, 7.49, 24.087], [4.016, 10.101, 18.986], [9.159, 8.634, 24.512], [5.638, 9.61, 16.836], [9.567, 3.78, 18.736], [5.72, 7.528, 20.362], [7.457, 6.298, 20.324], [0.413, 2.242, 24.081], [2.163, 6.19, 24.454], [3.917, 3.714, 22.689], [2.163, 0.943, 24.454], [0.411, 0.995, 22.498], [1.99, 7.774, 20.351], [7.256, 1.081, 20.396], [7.41, 7.49, 24.088], [9.246, 7.656, 20.393], [2.206, 4.122, 18.861], [2.163, 10.077, 22.982], [5.627, 8.54, 18.546], [3.872, 6.56, 20.379], [7.612, 7.541, 18.554], [0.509, 5.296, 18.937], [8.914, 2.238, 20.015], [5.655, 6.719, 17.325], [3.921, 0.995, 22.5], [2.163, 8.633, 24.51], [4.058, 1.004, 20.41], [0.721, 5.844, 15.216], [7.41, 0.996, 22.501], [0.415, 3.715, 22.687], [5.66, 8.636, 24.516], [2.167, 4.829, 22.976], [9.163, 6.192, 24.456], [5.666, 3.39, 24.502], [4.102, 10.024, 15.848], [7.528, 1.104, 17.14], [4.238, 5.637, 16.74], [0.258, 7.87, 17.997], [5.686, 2.381, 20.81], [0.801, 2.842, 19.727], [2.893, 3.342, 15.183], [4.059, 5.152, 18.981], [9.282, 0.832, 14.304], [1.276, 4.065, 15.694], [0.794, 3.322, 17.331], [2.493, 5.172, 17.051], [8.985, 9.69, 15.0], [0.397, 10.248, 18.894], [7.505, 6.037, 16.959], [2.678, 9.183, 16.7], [7.518, 8.999, 14.247], [10.348, 7.14, 16.264], [3.963, 1.215, 16.724], [4.865, 9.116, 14.339], [3.968, 0.992, 14.295], [8.466, 7.411, 16.109], [3.602, 2.649, 19.31], [8.735, 10.079, 16.855], [4.68, 2.584, 15.557], [10.472, 8.567, 15.145]]}, "run_times": ["melt and quench of 2 cells with the learned potential PET-MAD, 64 runs (170 atoms): 2,083 to 6,668 s each on 4 vCPUs (AMD EPYC, Intel Xeon).", "r²SCAN relaxation, 128 runs (170 atoms): 102 to 1,479 s each on 16 vCPUs (AMD EPYC, Intel Xeon).", "HSE06 single point, 4 runs (170 atoms): 487 to 857 s each on 16 vCPUs (AMD EPYC, Intel Xeon)."]}